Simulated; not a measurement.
{"formula": "CuVO3", "space_group": "Im-3", "property": "shifts of the vibrations at Γ with pressure", "method": {"name": "harmonic modes at Γ, from force constants by displacements in r²SCAN, in cells with 2% less and more volume, with the shape and atoms relaxed, in the same magnetic order", "program": "The DFT code, with our own scripts for the modes and their slopes", "known_error": "In our only test on a metal, Sb, the slope was nearly twice the measured one, while in 14 insulators without moments, half of 62 measured slopes, all under 10 cm⁻¹ per GPa, were met within 0.4."}, "notes": ["A Grüneisen parameter is −d ln ν/d ln V, and a slope is that times the frequency over the bulk modulus, both at zero pressure and 0 K.", "A line whose frequency is imaginary or zero is given no shift.", "In our tests, two codes' Grüneisen parameters differed by up to 0.15 for lines above 170 cm⁻¹, and mostly by up to 0.4 for those from 90 to 150, and none under 90 was compared. For a line near 90 cm⁻¹ that pressure softens fast, they were −5.9 and −4.4.", "A negative frequency is an imaginary one.", "The k-points can move a metal's low modes far: in our tests a denser mesh raised one by half in one metal, and made a large imaginary one real in another.", "The remaining notes are on the crystal's structure and ground state.", "A real form can lie above another if it is made at high pressure or temperature. DFT can also misrank two forms, as r²SCAN puts rutile above anatase, and hcp Co above bcc.", "r²SCAN binds monovalent Cu in oxides too weakly against divalent Cu and the metal, by about 0.1 eV for each Cu atom in our test against measurement. So it makes Cu₂O unstable against CuO and Cu, though the real one is stable.", "Without a U, r²SCAN can turn an insulating oxide or halide with moments into a metal.", "r²SCAN can give a metal moments that are too large, or that the real one lacks, and can choose the wrong order."], "caution": "Some of these results are doubtful; see the notes after them.", "structure": {"cell": {"a": 7.217}, "sites": [["Cu", "2a", 0, 0, 0], ["Cu", "6b", 0, 0.5, 0.5], ["V", "8c", 0.25, 0.25, 0.25], ["O", "24g", 0, 0.1847, 0.3023]], "relaxed_in": "r²SCAN", "starting_structure": "a calculated one from the Materials Project"}, "values": {"highest_mode_slope_cm-1_per_GPa": null, "highest_mode_gruneisen_parameter": null, "least_gruneisen_parameter_of_modes_from_50_cm-1": null, "modes": [{"frequency_cm-1": -108, "symmetry": "Au", "allowed_in": "neither Raman nor infrared", "gruneisen_parameter": null, "slope_cm-1_per_GPa": null, "kinetic_energy_and_motion": "V 99%; stretches V–O"}, {"frequency_cm-1": -81, "symmetry": "Tu", "allowed_in": "infrared", "gruneisen_parameter": null, "slope_cm-1_per_GPa": null, "kinetic_energy_and_motion": "Cu 76%, O 19%"}, {"frequency_cm-1": 76, "symmetry": "Tu", "allowed_in": "infrared", "gruneisen_parameter": null, "slope_cm-1_per_GPa": null, "kinetic_energy_and_motion": "V 54%, Cu 29%, O 17%; stretches V–O"}, {"frequency_cm-1": 84, "symmetry": "Eu", "allowed_in": "neither Raman nor infrared", "gruneisen_parameter": null, "slope_cm-1_per_GPa": null, "kinetic_energy_and_motion": "V 100%; stretches V–O"}, {"frequency_cm-1": 145, "symmetry": "Tu", "allowed_in": "infrared", "gruneisen_parameter": null, "slope_cm-1_per_GPa": null, "kinetic_energy_and_motion": "Cu 82%, V 15%"}, {"frequency_cm-1": 170, "symmetry": "Tu", "allowed_in": "infrared", "gruneisen_parameter": null, "slope_cm-1_per_GPa": null, "kinetic_energy_and_motion": "Cu 72%, O 19%"}, {"frequency_cm-1": 229, "symmetry": "Tu", "allowed_in": "infrared", "gruneisen_parameter": null, "slope_cm-1_per_GPa": null, "kinetic_energy_and_motion": "O 49%, Cu 42%"}, {"frequency_cm-1": 241, "symmetry": "Eg", "allowed_in": "Raman", "gruneisen_parameter": null, "slope_cm-1_per_GPa": null, "kinetic_energy_and_motion": "O 100%"}, {"frequency_cm-1": 268, "symmetry": "Tg", "allowed_in": "Raman", "gruneisen_parameter": null, "slope_cm-1_per_GPa": null, "kinetic_energy_and_motion": "O 100%"}, {"frequency_cm-1": 289, "symmetry": "Tu", "allowed_in": "infrared", "gruneisen_parameter": null, "slope_cm-1_per_GPa": null, "kinetic_energy_and_motion": "O 69%, Cu 18%"}, {"frequency_cm-1": 368, "symmetry": "Tu", "allowed_in": "infrared", "gruneisen_parameter": null, "slope_cm-1_per_GPa": null, "kinetic_energy_and_motion": "V 50%, O 33%, Cu 17%"}, {"frequency_cm-1": 383, "symmetry": "Au", "allowed_in": "neither Raman nor infrared", "gruneisen_parameter": null, "slope_cm-1_per_GPa": null, "kinetic_energy_and_motion": "O 99%; stretches V–O"}, {"frequency_cm-1": 409, "symmetry": "Tg", "allowed_in": "Raman", "gruneisen_parameter": null, "slope_cm-1_per_GPa": null, "kinetic_energy_and_motion": "O 100%; stretches Cu–O"}, {"frequency_cm-1": 422, "symmetry": "Tu", "allowed_in": "infrared", "gruneisen_parameter": null, "slope_cm-1_per_GPa": null, "kinetic_energy_and_motion": "V 57%, O 27%, Cu 16%"}, {"frequency_cm-1": 428, "symmetry": "Eu", "allowed_in": "neither Raman nor infrared", "gruneisen_parameter": null, "slope_cm-1_per_GPa": null, "kinetic_energy_and_motion": "O 100%; stretches V–O"}, {"frequency_cm-1": 428, "symmetry": "Ag", "allowed_in": "Raman", "gruneisen_parameter": null, "slope_cm-1_per_GPa": null, "kinetic_energy_and_motion": "O 100%"}, {"frequency_cm-1": 466, "symmetry": "Ag", "allowed_in": "Raman", "gruneisen_parameter": null, "slope_cm-1_per_GPa": null, "kinetic_energy_and_motion": "O 100%; stretches Cu–O"}, {"frequency_cm-1": 466, "symmetry": "Tu", "allowed_in": "infrared", "gruneisen_parameter": null, "slope_cm-1_per_GPa": null, "kinetic_energy_and_motion": "O 72%, V 27%; stretches V–O"}, {"frequency_cm-1": 473, "symmetry": "Tg", "allowed_in": "Raman", "gruneisen_parameter": null, "slope_cm-1_per_GPa": null, "kinetic_energy_and_motion": "O 100%; stretches V–O"}, {"frequency_cm-1": 494, "symmetry": "Tu", "allowed_in": "infrared", "gruneisen_parameter": null, "slope_cm-1_per_GPa": null, "kinetic_energy_and_motion": "O 71%, V 25%; stretches Cu–O"}, {"frequency_cm-1": 532, "symmetry": "Eg", "allowed_in": "Raman", "gruneisen_parameter": null, "slope_cm-1_per_GPa": null, "kinetic_energy_and_motion": "O 100%; stretches Cu–O"}, {"frequency_cm-1": 550, "symmetry": "Tu", "allowed_in": "infrared", "gruneisen_parameter": null, "slope_cm-1_per_GPa": null, "kinetic_energy_and_motion": "O 92%; stretches Cu–O and V–O"}, {"frequency_cm-1": 600, "symmetry": "Tg", "allowed_in": "Raman", "gruneisen_parameter": null, "slope_cm-1_per_GPa": null, "kinetic_energy_and_motion": "O 100%; stretches V–O"}], "bulk_modulus_GPa": 242}, "ground_state": {"method": "r²SCAN", "program": "dft", "energy_above_hull_meV_per_atom": 76, "magnetic_order": "ferrimagnetic"}, "notes_on_the_results": {"notes": ["The line at 76 cm⁻¹ would turn imaginary within the range of volume, so its slope holds only close to the relaxed crystal.", "If it's really a metal, free electrons largely hide the infrared lines.", "An imaginary frequency means that in r²SCAN the crystal would distort along that vibration. Moving the atoms along the vibration at 108i cm⁻¹ would lower the space group to I23.", "No shift counts as a value, since the structure is unstable as calculated.", "Its harmonic spectrum, by frozen waves, has a mode of 108i cm⁻¹ at Γ, so the crystal may distort at 0 K, and all of this is for the undistorted structure. r²SCAN can invent an imaginary mode in a magnetic metal: in our test it gave a stable ferromagnet (hcp Co) a large one, in two programs.", "The remaining notes are on the crystal's structure and ground state.", "The crystal lies 76 meV per atom above another structure of this formula, one from the Materials Project in space group R-3."]}, "run_times": {"this_property": ["r²SCAN relaxation in a fixed cell, 3 runs (20 atoms, 8×8×8 k-mesh, spin-polarised): from 17 s (2 steps) to 28 s (3 steps) on 16 vCPUs (AMD EPYC), summing to 71 s.", "r²SCAN finite-difference Γ-point phonons with their ground state, 3 runs (20 atoms, 8×8×8 k-mesh, spin-polarised): 13 to 16 min each on 16 vCPUs (AMD EPYC), summing to 43 min.", "Together these used 12 vCPU-hours."]}}